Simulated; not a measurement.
{"material": "amorphous Zr₆₅Ti₃₅ oxide", "nominal_atomic_percent": {"O": 66.67, "Ti": 11.67, "Zr": 21.67}, "how_its_cells_were_made": "The learned potential PET-MAD-S 1.6 cooled 6 melts of about 102 atoms (starting temperature 3500 to 4100 K) at 78 to 90 K/ps, with its pressure corrected to DFT's, to 45% of their starting temperature, and then to 300 K in a few ps. VASP, in r²SCAN+rVV10 without spin, then relaxed each glass's atoms and volume at 0 K. Springs kept the hot anions from pairing. So fast a quench leaves more disorder than a real glass has, and the composition may really crystallise or unmix.", "cell": "Number 5 of 6. One cell's values scatter about the glass's.", "atoms_in_the_cell": {"O": 68, "Ti": 12, "Zr": 22}, "structure": {"method": "A learned potential's quench, last relaxed in r²SCAN+rVV10 by our DFT code.", "cubic_cell_side_angstrom": 10.766, "positions_angstrom": {"O": [[5.78, 5.24, 5.0], [2.59, 3.3, 9.34], [9.13, 9.33, 2.41], [2.97, 4.91, 4.43], [2.58, 4.61, 6.94], [8.14, 0.55, 3.43], [10.59, 3.79, 8.88], [4.87, 6.72, 6.94], [3.99, 0.54, 2.52], [0.92, 3.88, 1.31], [4.23, 5.32, 10.16], [6.0, 9.5, 2.76], [2.53, 2.8, 2.75], [1.59, 5.98, 9.79], [9.12, 6.48, 8.83], [4.3, 10.44, 10.51], [0.52, 4.83, 3.71], [5.25, 4.44, 7.75], [8.11, 4.02, 7.28], [4.57, 7.96, 0.84], [5.08, 9.57, 7.83], [7.75, 7.24, 6.24], [9.75, 0.47, 8.11], [8.09, 2.33, 9.14], [3.43, 2.05, 5.88], [6.52, 5.95, 1.41], [6.88, 7.13, 3.63], [7.11, 0.39, 6.86], [1.73, 8.72, 7.85], [3.95, 7.6, 9.07], [9.54, 6.78, 2.24], [5.37, 1.77, 8.71], [10.76, 1.88, 3.3], [0.81, 10.68, 5.42], [7.44, 9.36, 9.13], [10.45, 4.22, 6.12], [5.06, 3.21, 3.81], [9.15, 9.43, 5.3], [9.31, 1.75, 5.61], [3.03, 0.69, 8.08], [4.93, 8.3, 5.09], [1.36, 6.4, 1.78], [2.19, 7.45, 5.66], [10.01, 1.94, 0.59], [6.65, 3.44, 1.73], [7.68, 3.18, 4.32], [2.92, 8.95, 2.79], [6.57, 4.11, 9.97], [9.08, 3.9, 2.41], [4.47, 2.79, 0.66], [8.62, 5.43, 4.49], [7.19, 8.51, 0.8], [3.75, 5.26, 1.8], [3.33, 10.15, 5.9], [0.95, 2.2, 7.14], [10.04, 8.48, 7.59], [7.4, 0.86, 0.83], [0.2, 8.57, 3.82], [10.35, 6.87, 5.47], [0.54, 6.08, 7.57], [2.13, 1.17, 0.44], [6.47, 6.93, 9.47], [1.8, 8.5, 0.19], [9.99, 7.99, 10.71], [0.74, 10.45, 2.02], [9.13, 4.99, 0.24], [5.49, 0.45, 4.87], [5.96, 2.57, 6.37]], "Ti": [[5.45, 4.44, 0.59], [2.03, 1.01, 6.52], [1.45, 4.45, 8.58], [6.1, 6.97, 5.51], [0.73, 1.95, 1.52], [2.22, 4.66, 2.72], [4.26, 2.34, 2.48], [6.63, 3.17, 8.17], [7.56, 10.29, 1.98], [6.03, 7.76, 1.95], [5.1, 6.05, 8.71], [10.26, 5.08, 1.68]], "Zr": [[0.43, 7.59, 9.04], [4.22, 9.85, 4.04], [7.27, 1.41, 5.09], [6.99, 4.77, 3.37], [9.2, 5.76, 6.95], [3.59, 1.68, 9.79], [10.19, 10.68, 3.81], [0.28, 8.32, 1.77], [8.51, 9.87, 7.57], [8.29, 6.81, 10.57], [2.96, 6.66, 0.4], [9.73, 3.43, 4.37], [4.94, 0.68, 6.92], [1.35, 5.56, 5.59], [5.57, 8.98, 9.73], [4.31, 3.92, 5.82], [0.55, 8.71, 6.0], [2.81, 10.1, 1.15], [3.58, 8.35, 7.04], [9.72, 2.42, 7.66], [8.97, 7.55, 4.15], [8.15, 2.75, 0.37]]}}, "density": {"method": "The volume that VASP's r²SCAN+rVV10 gave after the learned potential's quench.", "known_error": "It was 4% from the measured density (root mean square) in 45 oxide glasses and dense films.", "g_per_cm3": 4.88}, "thermal_conductivity": {"method": "Calculated by the harmonic theory of Allen and Feldman, in r²SCAN+rVV10 without spin, by our plane-wave PAW DFT code. That relaxed the cell's atoms again at its volume, to 0.003 eV/Å, and found its force constants by perturbation theory, at 500 eV and Γ. They were interpolated to 4×4×4 wavevectors, with the long-ranged forces of the Born charges. A mode's diffusivity sums its couplings to the others by the heat flux, and we gave that sum's delta function a Gaussian's standard deviation of 1.2 meV, which is four spacings of the lower half of the modes. The modes have Bose–Einstein statistics, and the structure is frozen at every temperature. Anharmonicity, the long free paths of sound waves, any electrons' heat and a film's interfaces are left out.", "known_error": "It usually reads low, and it failed its check on films. For about 55 bulk oxide glasses at room temperature, it gave a median 0.8 of the measured value, and 0.65 to 1.1 for eight in ten. About a quarter of those were measured as diffusivities, which we multiplied by our own heat capacities. For 19 oxide and nitride films the median was 0.8 too, but that range was 0.5 to 1.6, and it predicted the changes between one laboratory's films no better than assuming none. In–Zn and In–Ga–Zn oxides read 0.45 to 0.75, and no oxide of Hf or Zr could be checked. Other temperatures are nearly unchecked, and the cold values can be much lower still, as Si₃N₄'s was at 100 K.", "at_300_k_w_per_m_k": 1.0, "along_x_y_and_z_at_300_k_w_per_m_k": [1.03, 0.988, 0.994], "by_temperature_w_per_m_k": {"100 K": 0.463, "150 K": 0.672, "200 K": 0.822, "250 K": 0.929, "300 K": 1.0, "400 K": 1.1, "500 K": 1.15, "600 K": 1.18}}, "dielectric_response": {"method": "Perturbation theory in r²SCAN+rVV10 by our DFT code, on a shifted 2×2×2 mesh, with the ions' part from the harmonic modes at Γ. One soft mode can dominate that part in a cell.", "known_error": "These weren't themselves checked against measurements. In 356 oxide cells both constants were a median 2% above those of a method in VASP, whose static constant erred by about 25% against measured oxides. That one was 1.6 to 1.8 times too high for five of nine films with much La or Zr, and only 0.4 to 0.6 of the four highest measured constants, those of Nb₂O₅, SrTa₂O₆, LaLuO₃ and a bismuth borate.", "electronic_dielectric_constant": 4.88, "static_dielectric_constant": 22.3, "mean_born_charges_e": {"O": -2.58, "Ti": 4.88, "Zr": 5.3}}, "run_times": ["r²SCAN+rVV10 relaxation, perturbation theory with a field and Allen–Feldman sums in our DFT code (102 atoms): 563 s on 16 vCPUs (AMD EPYC)."]}